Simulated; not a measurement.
{"title": "HF breaking the Ge–Ge back bond of (*Ge)₃GeF, with H₂O as the proton's relay, on Ge(111), with one H on each top Ge atom", "sort": "cleavage of a back bond", "process": "chemical etching, by neutral molecules or atoms in a vacuum, with no ions, light or solvent", "equation": "(*Ge)₃GeF + HF(g) + H₂O(g) → (*Ge)₂GeF₂ + *GeH + H₂O(g)", "notation": "A star marks an atom that is bound to the rest of the solid, a dot a dangling bond, and (g) one molecule or atom in the gas.", "surface": "Ge(111), with one H on each top Ge atom. On the reacting Ge atom, F took the place of H.", "molecules": ["HF, hydrogen fluoride", "H₂O, water"], "series": [{"series": "A molecule breaks one of a surface atom's bonds (the etchant: HF; the surface: Ge(111), with one H on each top Ge atom; the site: 1; the bond: to *Ge (a back bond); the atom's end groups: F; the atom's bonds to the solid: 3)", "what_changes": "the proton's relay", "here": "H₂O"}, {"series": "A molecule breaks one of a surface atom's bonds (the etchant: HF; the proton's relay: H₂O; the surface: Ge(111), with one H on each top Ge atom; the site: 1; the bond: to *Ge (a back bond); the atom's bonds to the solid: 3)", "what_changes": "the atom's end groups", "here": "F"}, {"series": "A molecule breaks one of a surface atom's bonds (the etchant: HF; the proton's relay: H₂O; the atom's end groups: F; the atom's bonds to the solid: 3; the kind of bond: one to the solid)", "what_changes": "the surface and its site, and where an atom has unlike bonds the one that breaks", "here": "Ge(111), with one H on each top Ge atom; site 1; (*Ge)₃GeF; bond to *Ge (a back bond)"}, {"series": "A molecule breaks one of a surface atom's bonds (the etchant: HF; the proton's relay: H₂O; the surface: Ge(111), with one H on each top Ge atom; the site: 1; the atom's end groups at first: F; the kind of bond: one to the solid; the earlier steps' gas: HF)", "what_changes": "the number of earlier steps on that atom", "here": "0, (*Ge)₃GeF, bond to *Ge (a back bond)"}], "method": {"slab": "The slab was cut from the bulk crystal, with 3 bilayers and an H-capped back. The lowest bilayer and its H are held. For this record DFT relaxed all but the 27 held atoms of the slab's 72 (Ge₅₄H₁₇F), in a periodic cell of 12.00 by 12.00 Å at 120° (1.25 nm²) that is 27.5 Å high. The cell's sides and the held atoms' places were set beforehand, with our DFT code, another plane-wave PAW code.", "dft": "Plane-wave PAW DFT in VASP 6.6.1, with a cutoff of 500 eV, a 2×2 mesh of k-points shifted from Γ by 0.5 and 0.5 of a step, Gaussian smearing of 0.01 eV and a dipole correction. Each gas is one molecule in a box, at the same cutoff. The PAW datasets are VASP's F_GW_new, Ge_GW, Ge_d, H_GW and O_GW_new, whose projectors are applied in real space on slabs. Of an element's two, the one with the d shell as valence is for its atoms in the bonds that the search named, those that leave, those bound to N, O or F before the step, and a gas's. Structures were converged on r²SCAN+rVV10's own forces, to 0.03 eV/Å unless a doubt says otherwise, by our optimiser, in which a learned potential only chooses the next point. Each energy is then a single point from a fresh start, with its total moment held at a whole number. Where a closed shell on a slab had orbitals that polarise easily, or a narrow gap, a start with opposed moments was tried too, and a triplet if that won, if the gap was narrow or, in r²SCAN+rVV10, if one atom had filled and empty levels close together. A molecule with a small gap was tried at other total moments. Other methods began from r²SCAN+rVV10's moments, and on a slab kept an open shell's total. The lowest state is given, and that search can miss a lower one. The values in HSE06-D3(BJ), rev-vdW-DF2 and RPBE are such single points on r²SCAN+rVV10's structures, and not those methods' own minima or saddles. RPBE has no dispersion term, so can put a state that dispersion binds, as it does a large adsorbed molecule, far too high. Short launches in RPBE start each run, seed its spins, and print the charges of r²SCAN+rVV10's orbitals, which they then hold still. Their energies and forces, of which VASP can warn, aren't used. HSE06's exact exchange is on VASP's coarser grid (PRECFOCK = Fast), which by an estimate puts about 1% of such cases off by 0.02 to 0.05 eV, or over 10% of a small value.", "search": "Paths were searched with the potential PET-MAD (PET-MAD-S 1.6, learned from r²SCAN without spin), with D3(BJ) added. From 3 choices of reacting atoms it relaxed 167 poses with the bonds half made, tried to climb from 17 of them to saddles, and drove the bonds from 16 other starts, and found 21 paths, repeats included. 5 of the lowest paths were then tried in DFT. The record gives one that runs downhill from the gas if there is one, and otherwise the lowest, preferring those without side reactions. Each saddle has a negative curvature in DFT, and was followed down on both sides. A lower path, or another reaction altogether, may exist. Any barrier between the gas and the path's start wasn't searched for in DFT. Beside those counts, a second search from 30 new starts, with another learned potential, offered DFT two further paths. The lowest product was also sought by a second search, from new starts.", "clusters": "A value “on a cluster” is the slab's in HSE06-D3(BJ), plus the named method's less HSE06-D3(BJ)'s on H18F2Ge7O, which is cut from each structure around the reacting atoms, with H on its 13 cut bonds. A gas is its own cluster. Those runs are PySCF's, all-electron and scalar-relativistic (X2C), with density fitting and no counterpoise correction. The functionals are in x2c-TZVPPall with added diffuse functions, and the VV10 and rVV10 terms are evaluated on densities that were converged without them. Whatever the cluster leaves out, such as most of a molecule's binding by dispersion, stays the hybrid's. As a test of the cut, the change from r²SCAN+rVV10 to HSE06-D3(BJ) in the barrier differs by 0.00 eV between cluster and slab, or 0% of that value. In six steps of deposition, ωB97M-V's values on a cluster lay a mean 0.07 eV (6%) from its values on the whole slab in our DFT code, mostly binding more, and 0.19 eV (25%) for one adsorption.", "zero_point_terms": "They are harmonic, from the vibrations of 15 atoms at and around the reacting bonds, with all the others held. DFT's are from central differences of 0.03 Å, which soften the turning of an X–H, so that a free H₂'s or HF's reads up to about 200i cm⁻¹. "}, "known_errors": ["Where 17 saddles from the same search were set against experiments, mostly for small molecules on silicon and metals, r²SCAN+rVV10's energy from the gas was off by 0.38 eV on average (70% of their mean size), and too low in 16. Against seven measured activation energies of eliminations from silanes, halodisilanes and germanes in the gas, r²SCAN+rVV10 with zero-point terms was off by 0.18 eV on average (8%), and missed our mark on the changes between like reactions (0.28 eV off, or about 100% of their mean size). On those molecules ωB97M-V (7%) and CCSD(T) (5%) met our marks. The highest step of one atom's removal didn't predict the measured activation energies of eight whole etches of Si and SiO₂, and missed our mark. Three of those, all by halogens or their atoms, had a stage for which no path to a stable product was found, and the other five were off by 0.8 eV on average (about 80%). These checks, and any counts of repeated searches, are from calculations in our DFT code, another code. The quickest 26 of 28 steps that were searched afresh in both codes had the same sort of outcome, though in one a search found only a part of the path. Their r²SCAN+rVV10 barriers and other energies differed by a mean 0.018 eV (under 2%), and by at most 0.05 eV but for two reaction energies (0.13 and 0.28 eV), whose searches probably found different products. The other 2 weren't compared.", "In a random 44 steps with a whole barrier, a harder search from another seed moved that by a mean 0.04 eV (3%), and lowered no highest saddle by over 0.05 eV, but in two it found only a barrier 0.3 or 0.5 eV (5 or 48%) higher. Of eight with a partial or stray path, it lowered one by 1.05 eV (75% of those barriers' mean). Of 11 with no barrier, it gave a saddle in one. ", "Energies are electronic ones, extrapolated to no smearing, with no zero-point, thermal or entropy terms and no spin–orbit coupling. They hold for this slab and coverage, and the slab's size wasn't varied for this case."], "reacting_bonds": {"mechanism_searched": "The reacting Ge atom gains F, and the Ge atom from which it parts gains H. The proton goes by way of H₂O, which takes it and gives up one of its own.", "site_and_mechanism": "by a relay", "bonds_to_form": ["Ge46–F73", "O75–H74", "Ge40–H76"], "bonds_to_break": ["F73–H74", "O75–H76", "Ge46–Ge40"]}, "outcome": "One saddle was found on the path.", "values": [{"quantity": "barrier", "definition": "The energy of the saddle less that of the path's start.", "eV": {"r²SCAN+rVV10": 2.19, "HSE06-D3(BJ)": 2.55, "rev-vdW-DF2": 2.16, "RPBE": 2.59, "ωB97M-V on a cluster": 2.61}, "agreement": "The slab's 3 methods with dispersion span 0.39 eV, or 18% of r²SCAN+rVV10's value.", "zero_point_term_to_add_eV": {"r²SCAN+rVV10": -0.12}}, {"quantity": "saddle's energy from the gas", "definition": "The energy of the saddle less that of the reactants apart. It's negative where the saddle lies below the gas's level.", "eV": {"r²SCAN+rVV10": 1.21, "HSE06-D3(BJ)": 1.65, "rev-vdW-DF2": 1.25, "RPBE": 2.15, "ωB97M-V on a cluster": 1.74}, "agreement": "The slab's 3 methods with dispersion agree on the sign, and span 0.44 eV, or 36% of r²SCAN+rVV10's value. RPBE, without dispersion, has the same sign as r²SCAN+rVV10.", "zero_point_term_to_add_eV": {"r²SCAN+rVV10": 0.04}}, {"quantity": "reverse barrier", "definition": "The energy of the saddle less that of the path's end.", "eV": {"r²SCAN+rVV10": 1.29, "HSE06-D3(BJ)": 1.48, "rev-vdW-DF2": 1.18, "RPBE": 1.44, "ωB97M-V on a cluster": 1.69}, "agreement": "The slab's 3 methods with dispersion span 0.30 eV, or 23% of r²SCAN+rVV10's value.", "zero_point_term_to_add_eV": {"r²SCAN+rVV10": -0.02}}, {"quantity": "adsorption energy", "definition": "The energy of the path's start less that of the reactants apart. It's negative where the gas binds, before it reacts. Only places near the reacting sites were searched.", "eV": {"r²SCAN+rVV10": -0.98, "HSE06-D3(BJ)": -0.91, "rev-vdW-DF2": -0.91, "RPBE": -0.44, "ωB97M-V on a cluster": -0.87}, "agreement": "The slab's 3 methods with dispersion agree on the sign, and span 0.07 eV, or 7% of r²SCAN+rVV10's value. RPBE, without dispersion, has the same sign as r²SCAN+rVV10.", "zero_point_term_to_add_eV": {"r²SCAN+rVV10": 0.16}}, {"quantity": "reaction energy", "definition": "The energy of the products apart less that of the reactants apart. It's negative where the step releases energy. The surface after was relaxed from this path's end, and may not be in its lowest form.", "eV": {"r²SCAN+rVV10": 0.24, "HSE06-D3(BJ)": 0.45, "rev-vdW-DF2": 0.35, "RPBE": 0.75, "ωB97M-V on a cluster": 0.33}, "agreement": "The slab's 3 methods with dispersion agree on the sign, and span 0.21 eV, or 88% of r²SCAN+rVV10's value. RPBE, without dispersion, has the same sign as r²SCAN+rVV10.", "zero_point_term_to_add_eV": {"r²SCAN+rVV10": 0.01}}, {"quantity": "reaction energy before anything leaves", "definition": "The energy of the path's end less that of the reactants apart.", "eV": {"r²SCAN+rVV10": -0.08, "HSE06-D3(BJ)": 0.17, "rev-vdW-DF2": 0.06, "RPBE": 0.72, "ωB97M-V on a cluster": 0.04}, "agreement": "The slab's 3 methods with dispersion disagree on the sign, and span 0.25 eV. RPBE, without dispersion, has the opposite sign to r²SCAN+rVV10. ωB97M-V on a cluster has the opposite sign to r²SCAN+rVV10.", "zero_point_term_to_add_eV": {"r²SCAN+rVV10": 0.06}}, {"quantity": "desorption energy of what leaves", "definition": "The energy of the products apart less that of the path's end. It includes the surface's relaxation afterwards, and no barrier to it was searched for.", "eV": {"r²SCAN+rVV10": 0.32, "HSE06-D3(BJ)": 0.29, "rev-vdW-DF2": 0.29, "RPBE": 0.04, "ωB97M-V on a cluster": 0.28}, "agreement": "The slab's 3 methods with dispersion agree on the sign, and span 0.03 eV, or 9% of r²SCAN+rVV10's value. RPBE, without dispersion, has the same sign as r²SCAN+rVV10.", "zero_point_term_to_add_eV": {"r²SCAN+rVV10": -0.05}}], "rate_constants": {"about": "log₁₀ of rates in s⁻¹ over one saddle at one site, by harmonic transition-state theory. Each takes its method's energies, and r²SCAN+rVV10's quantum vibrations of the atoms that the zero-point terms cover, with those under 50 cm⁻¹ raised to that. The spread is that of the methods with dispersion. It isn't the whole error, since tunnelling, other paths, anharmonic motion and the other atoms' entropy are left out. None is given where a barrier is too low for the theory, or from a molecule that the method binds by under 3kT. They haven't been checked against measurements, and aren't rates of growth or etching.", "tables": [{"of": "From the path's start over the saddle. The molecule can desorb instead, so this doesn't rank gases by how readily they react.", "rates": [{"celsius": 25, "log10_per_second": {"r²SCAN+rVV10": -23.6, "HSE06-D3(BJ)": -29.7, "rev-vdW-DF2": -23.0, "RPBE": -30.4, "ωB97M-V on a cluster": -30.6}, "spread_in_decades": 7.6}, {"celsius": 250, "log10_per_second": {"r²SCAN+rVV10": -8.7, "HSE06-D3(BJ)": -12.2, "rev-vdW-DF2": -8.3, "RPBE": -12.6, "ωB97M-V on a cluster": -12.7}, "spread_in_decades": 4.4}, {"celsius": 600, "log10_per_second": {"r²SCAN+rVV10": -0.7, "HSE06-D3(BJ)": -2.8, "rev-vdW-DF2": -0.5, "RPBE": -3.0, "ωB97M-V on a cluster": -3.1}, "spread_in_decades": 2.6}]}, {"of": "Backwards from the path's end over the saddle. The molecule can desorb instead, so this doesn't rank gases by how readily they react.", "rates": [{"celsius": 25, "log10_per_second": {"r²SCAN+rVV10": -10.0, "HSE06-D3(BJ)": -13.2, "rev-vdW-DF2": -8.1, "RPBE": null, "ωB97M-V on a cluster": -16.8}, "spread_in_decades": 8.7}, {"celsius": 250, "log10_per_second": {"r²SCAN+rVV10": -1.0, "HSE06-D3(BJ)": -2.8, "rev-vdW-DF2": 0.1, "RPBE": null, "ωB97M-V on a cluster": -4.9}, "spread_in_decades": 5.0}, {"celsius": 600, "log10_per_second": {"r²SCAN+rVV10": 3.8, "HSE06-D3(BJ)": 2.7, "rev-vdW-DF2": 4.4, "RPBE": null, "ωB97M-V on a cluster": 1.5}, "spread_in_decades": 2.9}]}]}, "notes": ["A separate search over sites and conformers found no product of this equation alone that lies more than 0.05 eV below this path's."], "states": {"about": "All of these are r²SCAN+rVV10's, unless a key names another method. An atom's number is its place in the cell, and a bonded neighbour is any atom within about 1.3 times the sum of the covalent radii, which at a saddle can be a mere contact. Energies count from the surface before the step, with any arriving gas far away. An imaginary wavenumber is from DFT's curvature along a direction that the optimiser's model gave, so its size is roughly a lower limit. Stiff vibrations are the harmonic ones above 1300 cm⁻¹, of the atoms around the reacting bonds alone. A slab's gap and edges are those of the whole thin slab at its k-points, surface states and underside included, so they aren't the material's own. Those points omit Γ, so they can overstate even the slab's gap, and serve only to compare states. Where a molecule has no bound empty level, its LUMO is a state of its box. The dipole is the whole cell's, and is positive where its positive end is on top. Bader's charges are left out where their basins were doubtful, and on a slab with covalent bonds between like atoms, where their signs can mislead. Hirshfeld's are on another scale, and are usually several times smaller. ", "in_order": [{"state": "the surface before the step", "is": "a minimum", "lengths_Å": {"Ge46–Ge40": 2.44}, "stiff_vibrations_per_cm": [2075, 2078], "bonded_neighbours_Å": {"Ge40": "Ge50 2.44, Ge49 2.44, Ge46 2.44, Ge31 2.45", "Ge46": "F72 1.77, Ge40 2.44, Ge39 2.44, Ge37 2.44"}, "hirshfeld_charges_e": {"Ge40": 0.0, "Ge46": 0.17}, "gap_eV": {"r²SCAN+rVV10": 1.48, "HSE06-D3(BJ)": 1.82}, "band_edges_from_the_vacuum_eV": {"r²SCAN+rVV10": {"highest_filled": -4.99, "lowest_empty": -3.5}, "HSE06-D3(BJ)": {"highest_filled": -5.18, "lowest_empty": -3.36}}, "dipole_e_Å": -0.22}, {"state": "the first arriving gas", "is": "a molecule of HF", "lengths_Å": {"F73–H74": 0.92}, "stiff_vibrations_per_cm": [4055], "bonded_neighbours_Å": {"F73": "H74 0.92", "H74": "F73 0.92"}, "hirshfeld_charges_e": {"F73": -0.22, "H74": 0.22}, "homo_lumo_gap_eV": {"r²SCAN+rVV10": 9.72, "HSE06-D3(BJ)": 10.73}}, {"state": "the second arriving gas", "is": "a molecule of H₂O", "lengths_Å": {"O75–H76": 0.96}, "stiff_vibrations_per_cm": [1629, 3778, 3882], "bonded_neighbours_Å": {"O75": "H76 0.96, H77 0.96", "H76": "O75 0.96"}, "hirshfeld_charges_e": {"O75": -0.31, "H76": 0.15}, "homo_lumo_gap_eV": {"r²SCAN+rVV10": 7.19, "HSE06-D3(BJ)": 7.95}}, {"state": "the path's start", "is": "a minimum", "energy_eV": -0.98, "lengths_Å": {"Ge46–F73": 5.37, "O75–H74": 1.56, "Ge40–H76": 5.2, "F73–H74": 0.96, "O75–H76": 0.96, "Ge46–Ge40": 2.44}, "stiff_vibrations_per_cm": [1652, 2070, 2101, 3162, 3522, 3834], "bonded_neighbours_Å": {"Ge40": "Ge49 2.43, Ge50 2.44, Ge46 2.44, Ge31 2.44", "Ge46": "F72 1.81, Ge39 2.44, Ge40 2.44, Ge37 2.44", "F73": "H74 0.96", "H74": "F73 0.96", "O75": "H76 0.96, H77 0.98", "H76": "O75 0.96"}, "hirshfeld_charges_e": {"Ge40": -0.01, "Ge46": 0.17, "F73": -0.24, "H74": 0.11, "O75": -0.22, "H76": 0.18}, "gap_eV": {"r²SCAN+rVV10": 1.47, "HSE06-D3(BJ)": 1.81}, "dipole_e_Å": -0.08}, {"state": "the saddle", "is": "a saddle", "energy_eV": 1.21, "lengths_Å": {"Ge46–F73": 1.94, "O75–H74": 1.0, "Ge40–H76": 1.83, "F73–H74": 1.64, "O75–H76": 1.45, "Ge46–Ge40": 2.74}, "angles_deg": {"H74–F73–Ge46": 95, "Ge40–Ge46–F73": 81, "F73–H74–O75": 140, "H76–O75–H74": 88, "O75–H76–Ge40": 147, "Ge46–Ge40–H76": 48}, "imaginary_wavenumber_per_cm": 953, "stiff_vibrations_per_cm": [1642, 2083, 2099, 3242, 3677], "bonded_neighbours_Å": {"Ge40": "H76 1.83, Ge49 2.44, Ge50 2.44, Ge31 2.50, Ge46 2.74", "Ge46": "F72 1.81, F73 1.94, Ge39 2.41, Ge37 2.53, Ge40 2.74", "F73": "Ge46 1.94", "H74": "O75 1.00", "O75": "H77 0.97, H74 1.00", "H76": "Ge40 1.83"}, "hirshfeld_charges_e": {"Ge40": 0.03, "Ge46": 0.24, "F73": -0.24, "H74": 0.13, "O75": -0.17, "H76": 0.03}, "gap_eV": {"r²SCAN+rVV10": 1.36, "HSE06-D3(BJ)": 1.7}, "dipole_e_Å": -0.11}, {"state": "the path's end", "is": "a minimum", "energy_eV": -0.08, "lengths_Å": {"Ge46–F73": 1.78, "O75–H74": 0.97, "Ge40–H76": 1.55, "F73–H74": 1.82, "O75–H76": 4.32, "Ge46–Ge40": 3.41}, "stiff_vibrations_per_cm": [1642, 2004, 2091, 2115, 3669, 3833], "bonded_neighbours_Å": {"Ge40": "H76 1.55, Ge31 2.40, Ge50 2.41, Ge49 2.41", "Ge46": "F72 1.78, F73 1.78, Ge39 2.44, Ge37 2.46", "F73": "Ge46 1.78", "H74": "O75 0.97", "O75": "H77 0.96, H74 0.97", "H76": "Ge40 1.55"}, "hirshfeld_charges_e": {"Ge40": 0.06, "Ge46": 0.32, "F73": -0.2, "H74": 0.11, "O75": -0.3, "H76": -0.09}, "gap_eV": {"r²SCAN+rVV10": 1.55, "HSE06-D3(BJ)": 1.88}, "dipole_e_Å": -0.23}, {"state": "the surface after the step", "is": "a minimum", "lengths_Å": {"Ge46–F73": 1.76, "Ge40–H76": 1.55, "Ge46–Ge40": 3.41}, "stiff_vibrations_per_cm": [2019, 2092, 2096], "bonded_neighbours_Å": {"Ge40": "H76 1.55, Ge31 2.40, Ge50 2.41, Ge49 2.41", "Ge46": "F73 1.76, F72 1.78, Ge39 2.45, Ge37 2.45", "F73": "Ge46 1.76", "H76": "Ge40 1.55"}, "hirshfeld_charges_e": {"Ge40": 0.06, "Ge46": 0.32, "F73": -0.23, "H76": -0.09}, "gap_eV": {"r²SCAN+rVV10": 1.55, "HSE06-D3(BJ)": 1.89}, "band_edges_from_the_vacuum_eV": {"r²SCAN+rVV10": {"highest_filled": -5.2, "lowest_empty": -3.65}, "HSE06-D3(BJ)": {"highest_filled": -5.39, "lowest_empty": -3.5}}, "dipole_e_Å": -0.34}, {"state": "the leaving gas", "is": "a molecule of H₂O", "lengths_Å": {"O75–H74": 0.96}, "stiff_vibrations_per_cm": [1637, 3782, 3886], "bonded_neighbours_Å": {"H74": "O75 0.96", "O75": "H77 0.96, H74 0.96"}, "hirshfeld_charges_e": {"H74": 0.15, "O75": -0.31}, "homo_lumo_gap_eV": {"r²SCAN+rVV10": 7.19, "HSE06-D3(BJ)": 7.96}}]}, "structures": {"about": "Positions in Å of the reacting groups and the atoms that hold them, with the vacuum along +z. The minima and saddles are r²SCAN+rVV10's. The slab is periodic in its plane, so two bonded atoms may be printed a cell apart.", "the path's start": "Ge31 6.00 8.09 11.60; Ge37 1.97 8.10 14.07; Ge39 3.99 4.58 14.04; Ge40 6.03 8.11 14.04; Ge46 4.01 6.92 14.70; Ge49 8.00 6.94 14.87; Ge50 5.99 10.40 14.84; F72 4.07 6.88 16.52; F73 7.98 4.62 17.48; H74 7.15 5.03 17.74; O75 5.81 5.68 18.21; H76 5.91 6.31 18.92; H77 5.19 6.09 17.57", "the saddle": "Ge31 5.95 8.08 11.67; Ge37 2.11 8.04 14.06; Ge39 4.06 4.48 13.99; Ge40 6.07 8.18 14.17; Ge46 3.98 6.65 15.04; Ge49 8.05 6.94 14.89; Ge50 6.08 10.54 14.83; F72 2.98 6.73 16.56; F73 5.34 6.01 16.27; H74 5.34 7.36 17.20; O75 5.08 8.32 17.16; H76 5.09 8.20 15.71; H77 4.14 8.29 17.37", "the path's end": "Ge31 6.07 8.12 11.50; Ge37 1.90 8.10 14.16; Ge39 3.94 4.47 14.11; Ge40 6.10 8.12 13.89; Ge46 3.42 6.54 15.29; Ge49 7.95 6.88 14.83; Ge50 5.94 10.34 14.85; F72 2.37 5.98 16.61; F73 4.70 7.08 16.41; H74 4.26 8.53 17.43; O75 3.90 9.38 17.72; H76 4.77 7.34 14.02; H77 3.31 9.15 18.45"}, "run_times": ["search for the step's paths with the learned potential PET-MAD and D3(BJ) (77 atoms): 2,462 s on 16 vCPUs (AMD EPYC).", "starts for a second search with the learned potential PET-MAD and D3(BJ) (77 atoms): 208 s on 8 vCPUs (AMD EPYC).", "searches for saddles and their ends with a learned potential, and not DFT (77 atoms): 133 s on one shared H100.", "single points on a second search's paths with the learned potential PET-MAD and D3(BJ) (77 atoms): 38 s on 4 vCPUs (Intel Xeon).", "search for the lowest product with the learned potential PET-MAD and D3(BJ), 2 runs (74 to 77 atoms): 142 to 169 s each on 16 vCPUs (AMD EPYC).", "first guesses at the step's saddles with the learned potential PET-MAD and D3(BJ) (74 atoms): 149 s on 16 vCPUs (AMD EPYC).", "relaxations with a learned potential, and not DFT (74 atoms): 19 s on one shared H100.", "checks of the proposed structures with the learned potential PET-MAD and D3(BJ) (74 atoms): 22 s on 8 vCPUs (AMD EPYC).", "single points of a molecule or a capped cluster in HSE06-D3(BJ), ωB97M-V, r²SCAN+rVV10, in a triple-zeta basis, in PySCF, 5 runs (23 to 28 atoms): 241 to 400 s each on 16 vCPUs (AMD EPYC, Intel Xeon).", "single points of a molecule or a capped cluster in HSE06-D3(BJ), ωB97M-V, r²SCAN+rVV10, in a triple-zeta basis, in PySCF, 3 runs (2 to 3 atoms): 10 to 12 s each on 8 vCPUs (AMD EPYC, Intel Xeon)."]}